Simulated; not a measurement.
{"formula": "MgW2O6", "space_group": "Pmn2_1", "property": "infrared spectrum", "method": {"name": "r²SCAN+U (U = 3 eV on W), from the harmonic vibrations at Γ and the Born charges, with those charges from Berry phases, and with the electronic permittivity in HSE06", "program": "dft", "known_error": "In our tests of r²SCAN on 200 measured infrared and Raman lines of 41 crystals, half of the frequencies were within 1.6% and nine in ten within 7%, soft ones worst, but no intensity was compared with a measurement; none of those tests was on a magnet."}, "notes": ["By symmetry, the optical modes are 12A2, seen in Raman spectra alone; and 14A1 + 11B1 + 14B2, seen in both Raman and infrared spectra.", "Only a few kinds of bond are examined in naming a mode's motion, so it may also stretch others.", "The lines are at their harmonic, transverse frequencies. Stability away from Γ wasn't calculated. Intensities are areas, averaged over directions and for a mole of the formula as it's written. A relative one has the largest as 100, and is null where symmetry forbids the line. Brackets give the direction of the field that is absorbed. Only the main shares of the kinetic energy are given.", "The values leave out spin–orbit coupling.", "The remaining notes are on the crystal's structure and ground state.", "The gap in r²SCAN+U may be too narrow, but a U on Mo or W can also open a gap in a crystal that is really a metal.", "The magnetic orders were compared without spin–orbit coupling, which is strong on W, and can change which is lowest.", "r²SCAN+U can choose the wrong magnetic order, or give one to a crystal that really has none.", "A U can give moments to a compound with one d electron that really has none, as it does the metal SrVO₃, and VO₂, whose ions really pair."], "caution": "Some of these results are doubtful; see the notes after them.", "values": {"infrared_active_lines": 39, "strongest_line_cm-1": 621, "its_intensity_km_per_mol": 2820, "total_intensity_km_per_mol": 15419, "highest_polar_longitudinal_frequency_cm-1": 866, "lines": [{"frequency_cm-1": 81, "symmetry": "B1 (∥ a)", "relative_intensity": 0, "raman_active": true, "kinetic_energy": "W 87%"}, {"frequency_cm-1": 85, "symmetry": "A2", "relative_intensity": null, "raman_active": true, "kinetic_energy": "W 85%"}, {"frequency_cm-1": 107, "symmetry": "A2", "relative_intensity": null, "raman_active": true, "kinetic_energy": "W 94%"}, {"frequency_cm-1": 148, "symmetry": "A1 (∥ c)", "relative_intensity": 3, "raman_active": true, "kinetic_energy": "O 64%, W 21%"}, {"frequency_cm-1": 153, "symmetry": "A2", "relative_intensity": null, "raman_active": true, "kinetic_energy": "O 81%"}, {"frequency_cm-1": 156, "symmetry": "B2 (∥ b)", "relative_intensity": 1, "raman_active": true, "kinetic_energy": "W 64%, Mg 21%"}, {"frequency_cm-1": 174, "symmetry": "A1 (∥ c)", "relative_intensity": 18, "raman_active": true, "kinetic_energy": "W 52%, O 33%"}, {"frequency_cm-1": 193, "symmetry": "B1 (∥ a)", "relative_intensity": 8, "raman_active": true, "kinetic_energy": "W 78%"}, {"frequency_cm-1": 198, "symmetry": "B2 (∥ b)", "relative_intensity": 3, "raman_active": true, "kinetic_energy": "W 70%, O 28%"}, {"frequency_cm-1": 205, "symmetry": "A1 (∥ c)", "relative_intensity": 13, "raman_active": true, "kinetic_energy": "W 51%, O 37%"}, {"frequency_cm-1": 217, "symmetry": "A2", "relative_intensity": null, "raman_active": true, "kinetic_energy": "W 62%, O 35%"}, {"frequency_cm-1": 227, "symmetry": "A2", "relative_intensity": null, "raman_active": true, "kinetic_energy": "O 69%, Mg 19%"}, {"frequency_cm-1": 246, "symmetry": "B2 (∥ b)", "relative_intensity": 28, "raman_active": true, "kinetic_energy": "O 84%"}, {"frequency_cm-1": 247, "symmetry": "B1 (∥ a)", "relative_intensity": 41, "raman_active": true, "kinetic_energy": "Mg 58%, O 38%"}, {"frequency_cm-1": 263, "symmetry": "B2 (∥ b)", "relative_intensity": 3, "raman_active": true, "kinetic_energy": "O 69%, W 17%"}, {"frequency_cm-1": 266, "symmetry": "A1 (∥ c)", "relative_intensity": 16, "raman_active": true, "kinetic_energy": "W 47%, O 45%"}, {"frequency_cm-1": 268, "symmetry": "A1 (∥ c)", "relative_intensity": 4, "raman_active": true, "kinetic_energy": "O 67%, Mg 28%"}, {"frequency_cm-1": 275, "symmetry": "B2 (∥ b)", "relative_intensity": 13, "raman_active": true, "kinetic_energy": "Mg 84%"}, {"frequency_cm-1": 277, "symmetry": "B1 (∥ a)", "relative_intensity": 16, "raman_active": true, "kinetic_energy": "O 76%, W 16%"}, {"frequency_cm-1": 287, "symmetry": "A1 (∥ c)", "relative_intensity": 0, "raman_active": true, "kinetic_energy": "O 51%, Mg 43%"}, {"frequency_cm-1": 290, "symmetry": "A2", "relative_intensity": null, "raman_active": true, "kinetic_energy": "O 50%, Mg 47%"}, {"frequency_cm-1": 294, "symmetry": "B2 (∥ b)", "relative_intensity": 0, "raman_active": true, "kinetic_energy": "O 76%, Mg 21%"}, {"frequency_cm-1": 308, "symmetry": "B1 (∥ a)", "relative_intensity": 5, "raman_active": true, "kinetic_energy": "O 66%, Mg 19%, W 16%"}, {"frequency_cm-1": 311, "symmetry": "A1 (∥ c)", "relative_intensity": 7, "raman_active": true, "kinetic_energy": "O 71%, Mg 29%"}, {"frequency_cm-1": 324, "symmetry": "A2", "relative_intensity": null, "raman_active": true, "kinetic_energy": "O 72%, W 23%"}, {"frequency_cm-1": 327, "symmetry": "B2 (∥ b)", "relative_intensity": 32, "raman_active": true, "kinetic_energy": "O 75%, W 19%"}, {"frequency_cm-1": 341, "symmetry": "A2", "relative_intensity": null, "raman_active": true, "kinetic_energy": "O 83%"}, {"frequency_cm-1": 342, "symmetry": "A1 (∥ c)", "relative_intensity": 0, "raman_active": true, "kinetic_energy": "O 86%"}, {"frequency_cm-1": 353, "symmetry": "B1 (∥ a)", "relative_intensity": 28, "raman_active": true, "kinetic_energy": "O 79%, W 20%"}, {"frequency_cm-1": 378, "symmetry": "A1 (∥ c)", "relative_intensity": 17, "raman_active": true, "kinetic_energy": "O 65%, Mg 20%, W 15%"}, {"frequency_cm-1": 405, "symmetry": "B2 (∥ b)", "relative_intensity": 0, "raman_active": true, "kinetic_energy": "O 61%, Mg 29%"}, {"frequency_cm-1": 413, "symmetry": "B1 (∥ a)", "relative_intensity": 3, "raman_active": true, "kinetic_energy": "O 100%"}, {"frequency_cm-1": 415, "symmetry": "B2 (∥ b)", "relative_intensity": 16, "raman_active": true, "kinetic_energy": "O 91%"}, {"frequency_cm-1": 422, "symmetry": "A1 (∥ c)", "relative_intensity": 0, "raman_active": true, "kinetic_energy": "O 85%"}, {"frequency_cm-1": 439, "symmetry": "A1 (∥ c)", "relative_intensity": 7, "raman_active": true, "kinetic_energy": "O 90%"}, {"frequency_cm-1": 446, "symmetry": "B2 (∥ b)", "relative_intensity": 0, "raman_active": true, "kinetic_energy": "O 93%"}, {"frequency_cm-1": 448, "symmetry": "A1 (∥ c)", "relative_intensity": 2, "raman_active": true, "kinetic_energy": "O 90%"}, {"frequency_cm-1": 458, "symmetry": "B2 (∥ b)", "relative_intensity": 0, "raman_active": true, "kinetic_energy": "O 98%"}, {"frequency_cm-1": 489, "symmetry": "B2 (∥ b)", "relative_intensity": 3, "raman_active": true, "kinetic_energy": "O 86%"}, {"frequency_cm-1": 513, "symmetry": "A2", "relative_intensity": null, "raman_active": true, "kinetic_energy": "O 98%", "motion": "stretches W–O"}, {"frequency_cm-1": 544, "symmetry": "B1 (∥ a)", "relative_intensity": 65, "raman_active": true, "kinetic_energy": "O 99%", "motion": "stretches W–O"}, {"frequency_cm-1": 580, "symmetry": "A2", "relative_intensity": null, "raman_active": true, "kinetic_energy": "O 98%", "motion": "stretches W–O"}, {"frequency_cm-1": 585, "symmetry": "B1 (∥ a)", "relative_intensity": 0, "raman_active": true, "kinetic_energy": "O 97%", "motion": "stretches W–O"}, {"frequency_cm-1": 592, "symmetry": "A1 (∥ c)", "relative_intensity": 61, "raman_active": true, "kinetic_energy": "O 99%", "motion": "stretches W–O"}, {"frequency_cm-1": 621, "symmetry": "B2 (∥ b)", "relative_intensity": 100, "raman_active": true, "kinetic_energy": "O 96%", "motion": "stretches W–O"}, {"frequency_cm-1": 651, "symmetry": "A2", "relative_intensity": null, "raman_active": true, "kinetic_energy": "O 96%", "motion": "stretches W–O"}, {"frequency_cm-1": 692, "symmetry": "B1 (∥ a)", "relative_intensity": 10, "raman_active": true, "kinetic_energy": "O 100%", "motion": "stretches W–O"}, {"frequency_cm-1": 693, "symmetry": "A1 (∥ c)", "relative_intensity": 17, "raman_active": true, "kinetic_energy": "O 96%", "motion": "stretches W–O"}, {"frequency_cm-1": 817, "symmetry": "A2", "relative_intensity": null, "raman_active": true, "kinetic_energy": "O 99%", "motion": "stretches W–O"}, {"frequency_cm-1": 858, "symmetry": "B2 (∥ b)", "relative_intensity": 2, "raman_active": true, "kinetic_energy": "O 100%", "motion": "stretches W–O"}, {"frequency_cm-1": 864, "symmetry": "B1 (∥ a)", "relative_intensity": 1, "raman_active": true, "kinetic_energy": "O 100%", "motion": "stretches W–O"}]}, "structure": {"cell": {"a": 7.517, "b": 5.439, "c": 5.093}, "sites": [["Mg", "2a", 0, 0.1779, 0], ["W", "4b", 0.2463, 0.7412, 0.0185], ["O", "2a", 0, 0.2707, 0.387], ["O", "2a", 0, 0.7946, 0.1304], ["O", "4b", 0.1824, 0.4463, 0.8584], ["O", "4b", 0.1914, 0.9839, 0.7499]], "relaxed_in": "r²SCAN+U (U = 3 eV on W)", "starting_structure": "a calculated one from the Alexandria database"}, "ground_state": {"method": "r²SCAN+U", "program": "dft", "energy_above_hull_meV_per_atom": 133, "magnetic_order": "antiferromagnetic"}, "notes_on_the_results": {"notes": ["Those differ slightly, which adds to the error of any difference between the runs, and can by itself fail a check.", "The field's k-mesh was a little too coarse. So HSE06's response is corrected by half of the change that PBEsol+U shows from that mesh to a converged one, since HSE06's electronic permittivity changed by about that share in our tests. Uncorrected, the mean electronic permittivity is 9.42. In our tests HSE06's electronic permittivity was 5% below the measured one in MnO, and 7 to 25% below PBEsol+U's in four oxides.", "The Born charges, as means over directions and each element's atoms, are 2.31 for Mg, 7.18 for W and −2.78 for O. A line's dipole needn't follow from the mean Born charges, since their principal values run from −6.66 to −0.94 for O.", "The remaining notes are on the crystal's structure and ground state.", "Against the structure on which the magnetic orders were first compared, the lowest one's relaxation strains the crystal by up to 1.4% and shifts atoms by up to 0.07 Å."]}, "run_times": {"this_property": ["r²SCAN+U finite-difference Γ-point phonons with their ground state (18 atoms, 96 k-points, spin-polarised): 12 min on 16 vCPUs (AMD EPYC).", "r²SCAN+U single point with Berry-phase polarisation, 31 runs (18 atoms, 280 k-points, spin-polarised): 36 to 77 s each on 16 vCPUs, summing to 28 min.", "HSE06 single point (18 atoms, 36 k-points, spin-polarised): 4.3 min on 16 vCPUs (AMD EPYC).", "HSE06 DFPT permittivity and Born charges with their ground state (18 atoms, 36 k-points, spin-polarised): 44 min on 32 vCPUs (Intel Xeon).", "PBEsol+U single point, 2 runs (18 atoms, 54 k-points, spin-polarised): 26 to 29 s each on 4 vCPUs (AMD EPYC).", "PBEsol+U search for the lowest filling of the orbitals, 2 runs (18 atoms, 18 k-points, spin-polarised, light settings): 14 to 85 s each on 4 vCPUs (AMD EPYC).", "PBEsol+U single point (18 atoms, 200 k-points, spin-polarised): 20 s on 16 vCPUs (AMD EPYC).", "PBEsol+U single point, 2 runs (18 atoms, 24 k-points, spin-polarised, light settings): 12 to 13 s each on 4 vCPUs (AMD EPYC).", "PBEsol+U single point with band energies, 3 runs (18 atoms, 200 k-points, spin-polarised): from 20 s (bands at 20 k-points) to 27 s (bands at 97 k-points) on 16 vCPUs (AMD EPYC), summing to 72 s.", "PBEsol+U DFPT permittivity and Born charges with their ground state (18 atoms, 36 k-points, spin-polarised): 2.0 min on 16 vCPUs (AMD EPYC).", "PBEsol+U DFPT permittivity and Born charges with their ground state (18 atoms, 72 k-points, further k-points of its own for the field's response, spin-polarised): 92 s on 16 vCPUs (AMD EPYC).", "Together these used 37 vCPU-hours."]}}